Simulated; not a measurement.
{"formula": "La4AuAsSe2", "space_group": "P2/m", "property": "Bader charges", "method": {"name": "r²SCAN+rVV10, with Bader's analysis of the density", "program": "our DFT code", "known_error": "In our tests on over 100 crystals, our DFT code's and VASP's mean charges of an element differed by 0.01 e in the median, and by about 0.3 e at most, in perchlorates, where our DFT code's match a calculation with all the electrons."}, "notes": ["A Bader charge is not an oxidation state: in a salt it's usually smaller, and in an alloy it also counts how the atoms share the space.", "Our own script averages the atoms' charges, and gives any maximum of the density on a bond between two like atoms of a non-metal or metalloid to those atoms.", "Electrons between the atoms, as in an electride, count as an atom's unless the density has a maximum there.", "The values leave out spin–orbit coupling."], "structure": {"cell": {"a": 7.555, "b": 4.292, "c": 7.56, "beta": 109.06}, "sites": [["La", "2m", 0.2467, 0, 0.7432], ["La", "2n", 0.2478, 0.5, 0.2518], ["Au", "1a", 0, 0, 0], ["As", "1f", 0, 0.5, 0.5], ["Se", "1e", 0.5, 0.5, 0], ["Se", "1g", 0.5, 0, 0.5]], "relaxed_in": "r²SCAN+rVV10", "starting_structure": "a calculated one from the Alexandria database"}, "values": {"mean_charges_e": {"La": 1.59, "Au": -1.66, "As": -1.8, "Se": -1.45}, "mean_basin_volumes_Å3": {"La": 23.4, "Au": 36.4, "As": 35.0, "Se": 33.4}}, "ground_state": {"method": "r²SCAN+rVV10", "program": "our DFT code", "energy_above_hull_meV_per_atom": 71, "magnetic_order": "none"}, "run_times": {"this_property": ["Our DFT code, r²SCAN+rVV10 single point with Bader charges (8 atoms, 384 k-points): 24 s on 16 vCPUs (AMD EPYC)."]}}